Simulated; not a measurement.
{"title": "Sn in place of Ga, by its depth in GaAs(111)B-2×2", "sort": "surface segregation", "process": "epitaxy on GaAs from the vapour, or its doping, pretreatment or contamination", "equation": "Sn (deep) + Ga (shallow) → Sn (shallow) + Ga (deep)", "surface": "GaAs(111)B-2×2: one As trimer and one rest atom in each 2×2 unit. It is clean.", "series": [{"series": "surface segregation, as the dopant changes (its sublattice: cation sites; crystal: GaAs; face: (111)B-2×2; cover: none)", "what_changes": "the dopant", "here": "Sn"}, {"series": "surface segregation, as the face changes (dopant: Sn; its sublattice: cation sites; crystal: GaAs; cover: none)", "what_changes": "the face", "here": "(111)B-2×2"}], "method": {"slab": "The slab has 10 atomic layers, and was built at the bulk's r²SCAN+rVV10 lattice constants. Its lowest two layers are held, as is the underside's ending of H on three dangling bonds in four and AsH₃ on the fourth. The top's reconstruction and cover were chosen, and weren't tested against others. The dopant was relaxed from the lattice's sites, and from those with four neighbours in the lattice also with one bond stretched. No other form, such as an interstitial, was searched for. For this record DFT relaxed all but the 45 held atoms of the slab's 150 (Ga₅₉SnAs₇₂H₁₈), in a periodic cell of 13.83 by 13.83 Å at 60° (1.66 nm²) that is 32.5 Å high.", "dft": "Plane-wave PAW DFT in our DFT code, with a cutoff of 510 eV (around which the plane waves fade out), a 2×2 mesh of k-points shifted from Γ by 0.5 and 0.5 of a step, Gaussian smearing of 0.02 eV and a dipole correction. Structures were converged on r²SCAN+rVV10's own forces, to 0.03 eV/Å unless a doubt says otherwise, by our optimiser, in which a learned potential only chooses the next point. Each energy is then a single point with a search for lower electronic states, magnetic ones included. The values in HSE06-D3(BJ), rev-vdW-DF2 and RPBE are such single points on r²SCAN+rVV10's structures, and not those methods' own minima or saddles. RPBE has no dispersion term, so can put a state that dispersion binds, as it does a large adsorbed molecule, far too high. The values on a finer k-mesh are single points on the same structures.", "search": "Each slab was relaxed by DFT from the built lattice, with no search for rebuilt forms, so a lower form may exist.", "warnings": "The optimiser's points go through the program's interface for dynamics, which can warn of a trajectory's energy whenever the search jumps to an unrelated structure. A real change of electronic state at a given structure shows against its single point, and is then listed as a doubt."}, "known_errors": ["This sort of step missed our check against measurements. Against 6 measured segregation enthalpies on Si(001) and Ge(001), r²SCAN+rVV10 was off by 0.29 eV on average (53% of their mean size), and too low in 4. On the same structures the error was 0.30 eV (53%) in HSE06-D3(BJ), 0.26 eV (47%) in rev-vdW-DF2, 0.28 eV (51%) in RPBE. Of 9 differences over 0.3 eV between those cases, r²SCAN+rVV10 had the right sign in 8, and was off by 0.39 eV (72%) on average. The references are all one laboratory's, from growth that may not have reached equilibrium, and no compound was checked.", "On our structures, mostly of non-metals, VASP's single points repeated 133 of r²SCAN+rVV10's barriers to 0.008 eV on average (1% of their mean size), and 159 reaction energies to 0.012 eV (1%). A finer k-mesh moved such values by under 0.01 eV on average (under 1%), and by 0.17 eV at most.", "Segregation energies can depend more on the k-mesh than that average, where the dopant gives a carrier. A dopant can also give its carrier to the surface's own states, and its energy then needn't have levelled off by the deep reference's layer.", "Energies are electronic ones, extrapolated to no smearing, with no zero-point, thermal or entropy terms and no spin–orbit coupling. They hold for this slab and coverage, and the slab's size wasn't varied for this case."], "values": [{"quantity": "segregation energy to the second atomic layer", "definition": "The neutral slab's energy with the Sn atom there, less that with it in the sixth atomic layer, so it's negative where the shallower site is favoured. There is one Sn atom to 166 Å² of the face, so neither state is the dilute bulk's. Where a layer has several such sites, the lowest counts.", "eV": {"r²SCAN+rVV10": -0.48, "HSE06-D3(BJ)": -0.53, "rev-vdW-DF2": -0.23, "RPBE": -0.26, "r²SCAN+rVV10 on a finer k-mesh": -0.43}, "agreement": "The slab's 3 methods with dispersion agree on the sign, and span 0.30 eV, or 63% of r²SCAN+rVV10's value. RPBE, without dispersion, has the same sign as r²SCAN+rVV10."}, {"quantity": "segregation energy to the fourth atomic layer", "definition": "As for the value before, at this site.", "eV": {"r²SCAN+rVV10": -0.1, "HSE06-D3(BJ)": -0.09, "rev-vdW-DF2": -0.07, "RPBE": -0.08, "r²SCAN+rVV10 on a finer k-mesh": -0.07}, "agreement": "The slab's 3 methods with dispersion agree on the sign, and span 0.03 eV. RPBE, without dispersion, has the same sign as r²SCAN+rVV10."}], "notes": ["In HSE06-D3(BJ) the total moment of the state “Sn in the fourth atomic layer” and the state “Sn in the sixth atomic layer” doesn't fit the number of electrons, since levels are partly filled over the k-points. A state with a gap may lie lower in that method."], "states": {"about": "All of these are r²SCAN+rVV10's, unless a key names another method. An atom's number is its place in the cell, and a bonded neighbour is any atom within about 1.3 times the sum of the covalent radii, which at a saddle can be a mere contact. Bader's charges are left out where their basins were doubtful, and on a slab with covalent bonds between like atoms, where their signs can mislead. Löwdin's are on another scale, and are too positive by the electrons that their orbitals miss, as their mean shows. Atoms' moments are Hirshfeld's. A slab's gap and edges are those of the whole thin slab at its k-points, surface states and underside included, so they aren't the material's own. Those points omit Γ, so they can overstate even the slab's gap, and serve only to compare states. The dipole is the whole cell's, and is positive where its positive end is on top.", "each": [{"state": "Sn in the second atomic layer", "formula": "Ga₅₉SnAs₇₂H₁₈", "forms_relaxed_by_dft": 4, "bonded_neighbours_Å": {"Sn19": "As5 2.60, As7 2.62, As31 2.65, As9 2.65"}, "loewdin_charges_e": {"Sn19": 0.46, "mean of all atoms": 0.03}, "moments_muB": {"cell": 1.0, "As147": 0.34, "As7": 0.11}, "gap_eV": {"r²SCAN+rVV10": 0.46, "HSE06-D3(BJ)": 0.71}, "band_edges_from_the_vacuum_eV": {"r²SCAN+rVV10": {"highest_filled": -4.37, "lowest_empty": -3.91}, "HSE06-D3(BJ)": {"highest_filled": -4.43, "lowest_empty": -3.72}}, "dipole_e_Å": -1.62, "positions_Å": "As5 4.56 3.91 23.35; As7 8.23 5.96 23.09; As9 4.46 8.10 22.72; Sn19 5.78 5.87 22.16; As31 5.75 5.98 19.51"}, {"state": "Sn in the fourth atomic layer", "formula": "Ga₅₉SnAs₇₂H₁₈", "forms_relaxed_by_dft": 4, "bonded_neighbours_Å": {"Sn45": "As35 2.60, As31 2.60, As33 2.60, As57 2.62"}, "loewdin_charges_e": {"Sn45": 0.49, "mean of all atoms": 0.03}, "gap_eV": {"r²SCAN+rVV10": 0.0, "HSE06-D3(BJ)": 0.0}, "dipole_e_Å": -1.59, "positions_Å": "As31 5.68 5.87 19.74; As33 9.37 7.99 19.73; As35 5.68 10.12 19.74; Sn45 6.91 7.99 18.87; As57 6.91 7.99 16.25"}, {"state": "Sn in the sixth atomic layer", "formula": "Ga₅₉SnAs₇₂H₁₈", "forms_relaxed_by_dft": 4, "bonded_neighbours_Å": {"Sn67": "As56 2.59, As53 2.60, As57 2.60, As79 2.60"}, "loewdin_charges_e": {"Sn67": 0.49, "mean of all atoms": 0.03}, "gap_eV": {"r²SCAN+rVV10": 0.0, "HSE06-D3(BJ)": 0.0}, "dipole_e_Å": -1.66, "positions_Å": "As53 6.82 3.88 16.37; As56 10.52 6.01 16.37; As57 6.83 8.11 16.45; Sn67 8.06 6.00 15.55; As79 8.07 6.00 12.95"}]}, "run_times": ["r²SCAN+rVV10 relaxation in our DFT code, with the learned potential PET-MAD choosing the steps, 12 runs (150 atoms): 409 to 2,241 s each on 32 vCPUs (AMD EPYC, Intel Xeon).", "r²SCAN+rVV10 single point in our DFT code, with a search for lower electronic states, 12 runs (150 atoms): 311 to 1,508 s each on 32 vCPUs (AMD EPYC, AMD EPYC 9755).", "rev-vdW-DF2 single point in our DFT code, with a search for lower electronic states, 3 runs (150 atoms): 361 to 390 s each on 32 vCPUs (AMD EPYC 9755).", "RPBE single point in our DFT code, with a search for lower electronic states, 3 runs (150 atoms): 259 to 451 s each on 32 vCPUs (AMD EPYC 9755, Intel Xeon).", "HSE06-D3(BJ) single point in our DFT code, with a search for lower electronic states, 3 runs (150 atoms): 1,161 to 2,607 s each on 60 vCPUs (AMD EPYC, Intel Xeon).", "r²SCAN+rVV10 single point in our DFT code, with a search for lower electronic states, 3 runs (150 atoms): 997 to 1,483 s each on 60 vCPUs (AMD EPYC, Intel Xeon)."]}